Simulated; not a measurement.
{"formula": "EuSb2O4Cl", "space_group": "P4/mmm", "property": "magnetic ground state among collinear orders", "method": {"name": "r²SCAN", "program": "dft", "known_error": "On compounds whose moments are Eu's in our tests, it told rightly whether a magnet has a net moment or is an antiferromagnet in 40 of 65, gave a net moment to 25 of the 51 antiferromagnets, and gave moments to all 6 that have no magnetic order. Its competing phases and elements may have used any of our builds. Put on one zero, their energies agreed within 0.13 meV per atom in nine of ten, but about one magnetic run in fifty ended in another state."}, "notes": ["The moments are spins alone, and a site's is that within a sphere whose radius is about 0.4 of its atom's shortest bond.", "The values with spin–orbit coupling rest on a further run, with no atom moved and the spins started along c. All the others leave it out.", "r²SCAN puts Eu's filled 4f levels too high, which narrows the gap of a compound of divalent Eu or closes it, and its volume can be 5% too small. It also binds trivalent Eu too weakly, by about 0.6 eV for each Eu atom beyond its usual error, in our test against measurement.", "Beside the open 4f shell of trivalent Ce, Eu or Yb, the gap in r²SCAN usually opens at the 4f levels, and was 4 to 8 times too narrow in our tests on five oxides."], "caution": "Some of these results are doubtful; see the notes after them.", "structure": {"cell": {"a": 3.799, "c": 8.86}, "sites": [["Eu", "1a", 0, 0, 0], ["Sb", "2h", 0.5, 0.5, 0.2806], ["O", "4i", 0, 0.5, 0.1644], ["Cl", "1b", 0, 0, 0.5]], "relaxed_in": "r²SCAN", "starting_structure": "a calculated one from the Alexandria database"}, "values": {"magnetic_order": "antiferromagnetic", "kind_of_order_is_decided_in_this_method": true, "net_moment_μB_per_formula_unit": 0.0, "site_moments_μB": {"Eu": [5.99, -5.99]}, "with_spin_orbit": {"sizes_of_spin_moments_μB": {"Eu": 5.96}}, "without_it_on_the_same_k_points": {"sizes_of_spin_moments_μB": {"Eu": 5.99}}, "list_of_orders": [{"order": "the ground state's order (spins opposed in all of the Eu–Eu pairs at 3.80 Å and all at 8.86 Å)", "energy_meV_per_magnetic_atom": -3.1}, {"order": "spins opposed in all of the Eu–Eu pairs at 3.80 Å and none at 8.86 Å", "energy_meV_per_magnetic_atom": -3.1}, {"order": "spins opposed in half of the Eu–Eu pairs at 3.80 Å and all at 8.86 Å", "energy_meV_per_magnetic_atom": -2.9}, {"order": "spins opposed in half of the Eu–Eu pairs at 3.80 Å and none at 8.86 Å", "energy_meV_per_magnetic_atom": -2.9}, {"order": "parallel spins", "energy_meV_per_magnetic_atom": 0}]}, "ground_state": {"method": "r²SCAN", "program": "dft", "energy_above_hull_meV_per_atom": 33}, "notes_on_the_results": {"notes": ["By their coarse meshes of k-points, the list's energies can be several meV off.", "Another structure of this formula, one built by analogy with a form of YSb₂O₄Cl, in space group P42_12, lies 32 meV per atom below the crystal.", "Its Eu has a moment of about 6 μB, which marks it as trivalent, or nearly so. The real trivalent ion has no moment in its ground state, since its orbital moment, which is left out here, cancels its spin. r²SCAN also puts its one empty majority-spin 4f level at or just above the Fermi level, which closes any real gap or makes it far too narrow.", "Spins are opposed in all of the Eu–Eu pairs at 3.80 Å and in none at 5.37 Å. The spins form alternating (111) layers, 2.6 Å apart.", "This is the lowest state found from six collinear starts. The list's distances and energies, per Eu, are from rougher runs with fewer k-points, on the structure relaxed from parallel spins. With the full k-points, and relaxed only where that promised a gain, this state lies 3.1 meV per Eu below parallel spins. Relaxing this order promised next to no gain, so its structure is the one to which the parallel start relaxed. The list leaves out further states, from +0.2 up."]}}